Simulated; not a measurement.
{"series": "Wet etching by acetic acid, with 3 further water molecules: In(OH)₂(H₂O) bound to an element of group V", "what_changes": "the group that leaves", "about": "These values are gathered from the members' own records, and the series may have further members that aren't given here. A pair of members is compared in the methods that have both. The methods disagree on it if two put it in opposite orders, each by more than any stated margin, and it's otherwise too close to tell if one is within that margin. Signs are counted likewise. A percentage is null where the mean size is within the margin. Agreement between methods doesn't show that they're right.", "quantities": [{"quantity": "the free-energy barrier at 25 °C, in kJ/mol, as the largest rise from the separate reactants, their complex or an intermediate", "methods_and_checks": ["Each cluster is a free molecule, whose name gives the bond that breaks after a dash, or as atoms 1 and 2 of its SMILES, and one step's rate isn't a film's etch rate. The functionals' values are def2-TZVPD single points by PySCF 2.15.1, in SMD water unless another continuum is named, on B3LYP-D4's structures, which a learned potential proposed, and with B3LYP-D4's vibrations. Any CCSD(T) is Psi4 1.11's DLPNO, with MP2's correction to the basis limit and ωB97M-V's solvation. The separate reactants are the cluster alone, and the etchant with its waters, each at 1 mol/L but for water, which is pure. Every method's barrier is along the path whose top is the lowest found by ωB97M-V, though it may start from a minimum beside that path, and every method's highest free energy is on that same path, which needn't be the lowest by the other methods. These calculations missed their check against measurements. ωB97M-V's barriers are 13 kJ/mol (17%) off on average for molecules in water, and order 49 of 53 clearly different pairs rightly, but its differences are about as far off as the measured ones are large. Against films' etch rates it's 27 kJ/mol (30%) off for Si, Ge and their compounds, and 44 (54%) too low for metals' oxides. It orders only 24 of 35 clear pairs of films rightly, and wrongly makes nitride faster than silica in dilute HF, and Ge slower than Si in H₂O₂.", "A metal starts with at most four neighbours here, fewer than it has in many solids, and so may react far more easily than its film. Its levels include its uptake of water, which is taken to be fast, so they aren't like for like with a nonmetal's. It can take up only the case's own few waters, which it shares with any second metal, so it may still have too few."], "members": [{"member": "In(OH)₂(H₂O)–PH₂", "note": "Binding first.", "ωB97M-V": 98.1, "PBE0-D3(BJ)": 93.2, "r²SCAN-D4": 80.5, "LC-ωPBE-D3(BJ)": 86.3, "ωB97M-V in C-PCM": 95.7}, {"member": "In(OH)₂(H₂O)–AsH₂", "note": "Binding first.", "ωB97M-V": 104.1, "PBE0-D3(BJ)": 93.8, "r²SCAN-D4": 93.1, "LC-ωPBE-D3(BJ)": 85.0, "ωB97M-V in C-PCM": 121.2}], "agreement": {"margin": 4.0, "all methods": {"on_each_member's_sign": {"agree": 2, "disagree": 0}, "on_each_pair's_order": {"agree": 0, "disagree": 0, "too_close_to_tell": 1}}, "PBE0-D3(BJ) against ωB97M-V": {"on_each_member's_sign": {"agree": 2, "disagree": 0}, "on_each_pair's_order": {"agree": 0, "disagree": 0, "too_close_to_tell": 1}, "mean_difference": -7.6, "mean_absolute_difference_as_percent_of_the_mean_size": 7.5, "mean_absolute_difference_in_changes_between_members_as_percent_of_their_mean_size": 90.0}, "r²SCAN-D4 against ωB97M-V": {"on_each_member's_sign": {"agree": 2, "disagree": 0}, "on_each_pair's_order": {"agree": 1, "disagree": 0}, "mean_difference": -14.3, "mean_absolute_difference_as_percent_of_the_mean_size": 14.1, "mean_absolute_difference_in_changes_between_members_as_percent_of_their_mean_size": 110.0}, "LC-ωPBE-D3(BJ) against ωB97M-V": {"on_each_member's_sign": {"agree": 2, "disagree": 0}, "on_each_pair's_order": {"agree": 0, "disagree": 0, "too_close_to_tell": 1}, "mean_difference": -15.4, "mean_absolute_difference_as_percent_of_the_mean_size": 15.3, "mean_absolute_difference_in_changes_between_members_as_percent_of_their_mean_size": 121.7}, "ωB97M-V in C-PCM against ωB97M-V": {"on_each_member's_sign": {"agree": 2, "disagree": 0}, "on_each_pair's_order": {"agree": 1, "disagree": 0}, "mean_difference": 7.35, "mean_absolute_difference_as_percent_of_the_mean_size": 9.6, "mean_absolute_difference_in_changes_between_members_as_percent_of_their_mean_size": 325.0}}}, {"quantity": "the path's highest free energy above the separate reactants at 25 °C, in kJ/mol", "methods_and_checks": ["Each cluster is a free molecule, whose name gives the bond that breaks after a dash, or as atoms 1 and 2 of its SMILES, and one step's rate isn't a film's etch rate. The functionals' values are def2-TZVPD single points by PySCF 2.15.1, in SMD water unless another continuum is named, on B3LYP-D4's structures, which a learned potential proposed, and with B3LYP-D4's vibrations. Any CCSD(T) is Psi4 1.11's DLPNO, with MP2's correction to the basis limit and ωB97M-V's solvation. The separate reactants are the cluster alone, and the etchant with its waters, each at 1 mol/L but for water, which is pure. Every method's barrier is along the path whose top is the lowest found by ωB97M-V, though it may start from a minimum beside that path, and every method's highest free energy is on that same path, which needn't be the lowest by the other methods. These calculations missed their check against measurements. ωB97M-V's barriers are 13 kJ/mol (17%) off on average for molecules in water, and order 49 of 53 clearly different pairs rightly, but its differences are about as far off as the measured ones are large. Against films' etch rates it's 27 kJ/mol (30%) off for Si, Ge and their compounds, and 44 (54%) too low for metals' oxides. It orders only 24 of 35 clear pairs of films rightly, and wrongly makes nitride faster than silica in dilute HF, and Ge slower than Si in H₂O₂.", "A metal starts with at most four neighbours here, fewer than it has in many solids, and so may react far more easily than its film. Its levels include its uptake of water, which is taken to be fast, so they aren't like for like with a nonmetal's. It can take up only the case's own few waters, which it shares with any second metal, so it may still have too few."], "members": [{"member": "In(OH)₂(H₂O)–PH₂", "ωB97M-V": 53.8, "PBE0-D3(BJ)": 44.7, "r²SCAN-D4": 27.2, "LC-ωPBE-D3(BJ)": 42.3, "ωB97M-V in C-PCM": 38.2}, {"member": "In(OH)₂(H₂O)–AsH₂", "ωB97M-V": 62.2, "PBE0-D3(BJ)": 47.4, "r²SCAN-D4": 42.0, "LC-ωPBE-D3(BJ)": 43.6, "ωB97M-V in C-PCM": 65.4}], "agreement": {"margin": 4.0, "all methods": {"on_each_member's_sign": {"agree": 2, "disagree": 0}, "on_each_pair's_order": {"agree": 0, "disagree": 0, "too_close_to_tell": 1}}, "PBE0-D3(BJ) against ωB97M-V": {"on_each_member's_sign": {"agree": 2, "disagree": 0}, "on_each_pair's_order": {"agree": 0, "disagree": 0, "too_close_to_tell": 1}, "mean_difference": -11.9, "mean_absolute_difference_as_percent_of_the_mean_size": 20.6, "mean_absolute_difference_in_changes_between_members_as_percent_of_their_mean_size": 67.9}, "r²SCAN-D4 against ωB97M-V": {"on_each_member's_sign": {"agree": 2, "disagree": 0}, "on_each_pair's_order": {"agree": 1, "disagree": 0}, "mean_difference": -23.4, "mean_absolute_difference_as_percent_of_the_mean_size": 40.3, "mean_absolute_difference_in_changes_between_members_as_percent_of_their_mean_size": 76.2}, "LC-ωPBE-D3(BJ) against ωB97M-V": {"on_each_member's_sign": {"agree": 2, "disagree": 0}, "on_each_pair's_order": {"agree": 0, "disagree": 0, "too_close_to_tell": 1}, "mean_difference": -15.1, "mean_absolute_difference_as_percent_of_the_mean_size": 25.9, "mean_absolute_difference_in_changes_between_members_as_percent_of_their_mean_size": 84.5}, "ωB97M-V in C-PCM against ωB97M-V": {"on_each_member's_sign": {"agree": 2, "disagree": 0}, "on_each_pair's_order": {"agree": 1, "disagree": 0}, "mean_difference": -6.2, "mean_absolute_difference_as_percent_of_the_mean_size": 16.2, "mean_absolute_difference_in_changes_between_members_as_percent_of_their_mean_size": 223.8}}}, {"quantity": "the free energy of the whole reaction with the neutral reagent, between separate molecules with no explicit water at 25 °C, in kJ/mol", "methods_and_checks": ["Each cluster is a free molecule, whose name gives the bond that breaks after a dash, or as atoms 1 and 2 of its SMILES, and one step's rate isn't a film's etch rate. The functionals' values are def2-TZVPD single points by PySCF 2.15.1, in SMD water unless another continuum is named, on B3LYP-D4's structures, which a learned potential proposed, and with B3LYP-D4's vibrations. Any CCSD(T) is Psi4 1.11's DLPNO, with MP2's correction to the basis limit and ωB97M-V's solvation. The separate reactants are the cluster alone, and the etchant with its waters, each at 1 mol/L but for water, which is pure.", "Against eight measured equilibria, ωB97M-V's net reactions are 28 kJ/mol (109%) too favourable for the four in which HF replaces a borate's OH, and 6 (47%) off on average for the rest."], "members": [{"member": "In(OH)₂(H₂O)–PH₂", "ωB97M-V": 0.5, "PBE0-D3(BJ)": 7.4, "r²SCAN-D4": -0.7, "LC-ωPBE-D3(BJ)": -2.8, "CCSD(T)": 1.8, "ωB97M-V in C-PCM": 0.9}, {"member": "In(OH)₂(H₂O)–AsH₂", "ωB97M-V": 17.8, "PBE0-D3(BJ)": 24.4, "r²SCAN-D4": 15.8, "LC-ωPBE-D3(BJ)": 12.0, "CCSD(T)": 19.3, "ωB97M-V in C-PCM": 17.7}], "agreement": {"margin": 4.0, "all methods": {"on_each_member's_sign": {"agree": 1, "disagree": 0, "too_close_to_tell": 1}, "on_each_pair's_order": {"agree": 1, "disagree": 0}}, "PBE0-D3(BJ) against ωB97M-V": {"on_each_member's_sign": {"agree": 1, "disagree": 0, "too_close_to_tell": 1}, "on_each_pair's_order": {"agree": 1, "disagree": 0}, "mean_difference": 6.75, "mean_absolute_difference_as_percent_of_the_mean_size": 73.8, "mean_absolute_difference_in_changes_between_members_as_percent_of_their_mean_size": 1.7}, "r²SCAN-D4 against ωB97M-V": {"on_each_member's_sign": {"agree": 1, "disagree": 0, "too_close_to_tell": 1}, "on_each_pair's_order": {"agree": 1, "disagree": 0}, "mean_difference": -1.6, "mean_absolute_difference_as_percent_of_the_mean_size": 17.5, "mean_absolute_difference_in_changes_between_members_as_percent_of_their_mean_size": 4.6}, "LC-ωPBE-D3(BJ) against ωB97M-V": {"on_each_member's_sign": {"agree": 1, "disagree": 0, "too_close_to_tell": 1}, "on_each_pair's_order": {"agree": 1, "disagree": 0}, "mean_difference": -4.55, "mean_absolute_difference_as_percent_of_the_mean_size": 49.7, "mean_absolute_difference_in_changes_between_members_as_percent_of_their_mean_size": 14.5}, "CCSD(T) against ωB97M-V": {"on_each_member's_sign": {"agree": 1, "disagree": 0, "too_close_to_tell": 1}, "on_each_pair's_order": {"agree": 1, "disagree": 0}, "mean_difference": 1.4, "mean_absolute_difference_as_percent_of_the_mean_size": 15.3, "mean_absolute_difference_in_changes_between_members_as_percent_of_their_mean_size": 1.2}, "ωB97M-V in C-PCM against ωB97M-V": {"on_each_member's_sign": {"agree": 1, "disagree": 0, "too_close_to_tell": 1}, "on_each_pair's_order": {"agree": 1, "disagree": 0}, "mean_difference": 0.15, "mean_absolute_difference_as_percent_of_the_mean_size": 2.7, "mean_absolute_difference_in_changes_between_members_as_percent_of_their_mean_size": 2.9}}}]}